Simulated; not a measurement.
{"series": "Core levels of the products of the adsorption of CF2 on bare Al₂O₃", "what_changes": "its form and face", "about": "These values are gathered from the members' own records, and the series may have further members that aren't given here. A pair of members is compared in the methods that have both. The methods disagree on it if two put it in opposite orders, each by more than any stated margin, and it's otherwise too close to tell if one is within that margin. Signs are counted likewise. A percentage is null where the mean size is within the margin. Agreement between methods doesn't show that they're right.", "quantities": [{"quantity": "F 1s binding energy from the clean face's vacuum level, in eV", "methods_and_checks": ["Plane-wave PAW DFT in VASP 6.6.1, as the difference of total energies with and without a core hole, corrected on a surface for the hole's periodic images. Each functional takes the same structure, which r²SCAN+rVV10 in our DFT code relaxed, mostly from a learned potential's proposal. Each element's binding energies are tied to one measured line, so the functionals' agreement on their size shows little, and it's their changes between members that test them. The runs have a frozen core, and on our test molecules r²SCAN's 2p shifts of Al, Si, P and S were on average 6 to 7% larger than all-electron PySCF's, by up to 0.6 eV, and some metals' were off by as large a share or more. A small shift whose initial- and final-state parts nearly cancel can be off by a larger one. A member with unlike atoms of an element gives the sort that its note names. Unless the quantity names an element, that atom can be of another element from one member to the next, as the one that binds comes first. Outside metals each face has its own zero, its vacuum level, so a change of binding energy between faces includes that of their potentials, and spectra wouldn't show it as it stands. Members can differ in their site and coverage, and their own records have the known errors."], "members": [{"member": "bare α-Al₂O₃(0001)", "note": "1s of F, bonded to Al of the surface; its sort is unchecked against measurements", "r²SCAN": 689.67, "HSE06": 689.6, "PBEsol": 689.7}, {"member": "bare amorphous Al₂O₃", "note": "1s of F, bonded to Al of the surface; its sort is unchecked against measurements", "r²SCAN": 690.25, "HSE06": 690.17, "PBEsol": 690.22}], "agreement": {"margin": 0.1, "all methods": {"on_each_member's_sign": {"agree": 2, "disagree": 0}, "on_each_pair's_order": {"agree": 1, "disagree": 0}}, "HSE06 against r²SCAN": {"on_each_member's_sign": {"agree": 2, "disagree": 0}, "on_each_pair's_order": {"agree": 1, "disagree": 0}, "mean_difference": -0.075, "mean_absolute_difference_as_percent_of_the_mean_size": 0.0, "mean_absolute_difference_in_changes_between_members_as_percent_of_their_mean_size": 1.7}, "PBEsol against r²SCAN": {"on_each_member's_sign": {"agree": 2, "disagree": 0}, "on_each_pair's_order": {"agree": 1, "disagree": 0}, "mean_difference": 0.0, "mean_absolute_difference_as_percent_of_the_mean_size": 0.0, "mean_absolute_difference_in_changes_between_members_as_percent_of_their_mean_size": 10.3}}}, {"quantity": "shift from free CF2's F bonded to C, in eV", "methods_and_checks": ["Plane-wave PAW DFT in VASP 6.6.1, as the difference of total energies with and without a core hole, corrected on a surface for the hole's periodic images. Each functional takes the same structure, which r²SCAN+rVV10 in our DFT code relaxed, mostly from a learned potential's proposal. Each element's binding energies are tied to one measured line, so the functionals' agreement on their size shows little, and it's their changes between members that test them. The runs have a frozen core, and on our test molecules r²SCAN's 2p shifts of Al, Si, P and S were on average 6 to 7% larger than all-electron PySCF's, by up to 0.6 eV, and some metals' were off by as large a share or more. A small shift whose initial- and final-state parts nearly cancel can be off by a larger one. A member with unlike atoms of an element gives the sort that its note names. Unless the quantity names an element, that atom can be of another element from one member to the next, as the one that binds comes first. Outside metals each face has its own zero, its vacuum level, so a change of binding energy between faces includes that of their potentials, and spectra wouldn't show it as it stands. Members can differ in their site and coverage, and their own records have the known errors."], "members": [{"member": "bare α-Al₂O₃(0001)", "note": "1s of F, bonded to Al of the surface; counted from free CF2's F bonded to C; its sort is unchecked against measurements", "r²SCAN": -5.82, "HSE06": -5.86, "PBEsol": -5.83}, {"member": "bare amorphous Al₂O₃", "note": "1s of F, bonded to Al of the surface; counted from free CF2's F bonded to C; its sort is unchecked against measurements", "r²SCAN": -5.24, "HSE06": -5.29, "PBEsol": -5.31}], "agreement": {"margin": 0.1, "all methods": {"on_each_member's_sign": {"agree": 2, "disagree": 0}, "on_each_pair's_order": {"agree": 1, "disagree": 0}}, "HSE06 against r²SCAN": {"on_each_member's_sign": {"agree": 2, "disagree": 0}, "on_each_pair's_order": {"agree": 1, "disagree": 0}, "mean_difference": -0.045, "mean_absolute_difference_as_percent_of_the_mean_size": 0.8, "mean_absolute_difference_in_changes_between_members_as_percent_of_their_mean_size": 1.7}, "PBEsol against r²SCAN": {"on_each_member's_sign": {"agree": 2, "disagree": 0}, "on_each_pair's_order": {"agree": 1, "disagree": 0}, "mean_difference": -0.04, "mean_absolute_difference_as_percent_of_the_mean_size": 0.7, "mean_absolute_difference_in_changes_between_members_as_percent_of_their_mean_size": 10.3}}}, {"quantity": "C 1s binding energy from the clean face's vacuum level, in eV", "methods_and_checks": ["Plane-wave PAW DFT in VASP 6.6.1, as the difference of total energies with and without a core hole, corrected on a surface for the hole's periodic images. Each functional takes the same structure, which r²SCAN+rVV10 in our DFT code relaxed, mostly from a learned potential's proposal. Each element's binding energies are tied to one measured line, so the functionals' agreement on their size shows little, and it's their changes between members that test them. The runs have a frozen core, and on our test molecules r²SCAN's 2p shifts of Al, Si, P and S were on average 6 to 7% larger than all-electron PySCF's, by up to 0.6 eV, and some metals' were off by as large a share or more. A small shift whose initial- and final-state parts nearly cancel can be off by a larger one. A member with unlike atoms of an element gives the sort that its note names. Unless the quantity names an element, that atom can be of another element from one member to the next, as the one that binds comes first. Outside metals each face has its own zero, its vacuum level, so a change of binding energy between faces includes that of their potentials, and spectra wouldn't show it as it stands. Members can differ in their site and coverage, and their own records have the known errors."], "members": [{"member": "bare α-Al₂O₃(0001)", "note": "1s of C in CF, bonded to F, and to O and Al of the surface; its own record has a doubt; its sort is unchecked against measurements. Its energy was slow to settle, probably as electrons drifted into a level that the hole pulls down, so every functional's value may include some or all of that transfer. Its values, but for PBEsol's, are from a second start, which stops sooner, with less transfer of electrons, and where a transfer is real the first may be the better.", "r²SCAN": 293.77, "HSE06": 294.31, "PBEsol": 293.57}, {"member": "bare amorphous Al₂O₃", "note": "1s of C in CF, bonded to F, and to O and Al of the surface; its own record has a doubt; its sort is unchecked against measurements. Its energy was slow to settle, probably as electrons drifted into a level that the hole pulls down, so every functional's value may include some or all of that transfer. Its values, but for PBEsol's, are from a second start, which stops sooner, with less transfer of electrons, and where a transfer is real the first may be the better.", "HSE06": 295.54, "PBEsol": 294.97}]}, {"quantity": "shift from free CF2's C bonded to 2 F, in eV", "methods_and_checks": ["Plane-wave PAW DFT in VASP 6.6.1, as the difference of total energies with and without a core hole, corrected on a surface for the hole's periodic images. Each functional takes the same structure, which r²SCAN+rVV10 in our DFT code relaxed, mostly from a learned potential's proposal. Each element's binding energies are tied to one measured line, so the functionals' agreement on their size shows little, and it's their changes between members that test them. The runs have a frozen core, and on our test molecules r²SCAN's 2p shifts of Al, Si, P and S were on average 6 to 7% larger than all-electron PySCF's, by up to 0.6 eV, and some metals' were off by as large a share or more. A small shift whose initial- and final-state parts nearly cancel can be off by a larger one. A member with unlike atoms of an element gives the sort that its note names. Unless the quantity names an element, that atom can be of another element from one member to the next, as the one that binds comes first. Outside metals each face has its own zero, its vacuum level, so a change of binding energy between faces includes that of their potentials, and spectra wouldn't show it as it stands. Members can differ in their site and coverage, and their own records have the known errors."], "members": [{"member": "bare α-Al₂O₃(0001)", "note": "1s of C in CF, bonded to F, and to O and Al of the surface; counted from free CF2's C bonded to 2 F; its own record has a doubt; its sort is unchecked against measurements. Its energy was slow to settle, probably as electrons drifted into a level that the hole pulls down, so every functional's value may include some or all of that transfer. Its values, but for PBEsol's, are from a second start, which stops sooner, with less transfer of electrons, and where a transfer is real the first may be the better.", "r²SCAN": -4.43, "HSE06": -4.25, "PBEsol": -4.54}, {"member": "bare amorphous Al₂O₃", "note": "1s of C in CF, bonded to F, and to O and Al of the surface; counted from free CF2's C bonded to 2 F; its own record has a doubt; its sort is unchecked against measurements. Its energy was slow to settle, probably as electrons drifted into a level that the hole pulls down, so every functional's value may include some or all of that transfer. Its values, but for PBEsol's, are from a second start, which stops sooner, with less transfer of electrons, and where a transfer is real the first may be the better.", "HSE06": -3.02, "PBEsol": -3.14}]}, {"quantity": "shift from the substrate's own line, of a surface atom that the species has changed, in eV", "methods_and_checks": ["Plane-wave PAW DFT in VASP 6.6.1, as the difference of total energies with and without a core hole, corrected on a surface for the hole's periodic images. Each functional takes the same structure, which r²SCAN+rVV10 in our DFT code relaxed, mostly from a learned potential's proposal. Each element's binding energies are tied to one measured line, so the functionals' agreement on their size shows little, and it's their changes between members that test them. The runs have a frozen core, and on our test molecules r²SCAN's 2p shifts of Al, Si, P and S were on average 6 to 7% larger than all-electron PySCF's, by up to 0.6 eV, and some metals' were off by as large a share or more. A small shift whose initial- and final-state parts nearly cancel can be off by a larger one. A member with unlike atoms of an element gives the sort that its note names. Unless the quantity names an element, that atom can be of another element from one member to the next, as the one that binds comes first. Outside metals each face has its own zero, its vacuum level, so a change of binding energy between faces includes that of their potentials, and spectra wouldn't show it as it stands. Members can differ in their site and coverage, and their own records have the known errors."], "members": [{"member": "bare α-Al₂O₃(0001)", "note": "1s of surface O bonded to 2 Al, and to C of the species; its sort is unchecked against measurements", "r²SCAN": 3.19, "HSE06": 3.3, "PBEsol": 3.07}, {"member": "bare amorphous Al₂O₃", "note": "2p3/2 of surface Al bonded to 2 O, and to F and C of the species; its sort is unchecked against measurements", "r²SCAN": -0.52, "HSE06": -0.48, "PBEsol": -0.48}], "agreement": {"margin": 0.1, "all methods": {"on_each_member's_sign": {"agree": 2, "disagree": 0}, "on_each_pair's_order": {"agree": 1, "disagree": 0}}, "HSE06 against r²SCAN": {"on_each_member's_sign": {"agree": 2, "disagree": 0}, "on_each_pair's_order": {"agree": 1, "disagree": 0}, "mean_difference": 0.075, "mean_absolute_difference_as_percent_of_the_mean_size": 4.0, "mean_absolute_difference_in_changes_between_members_as_percent_of_their_mean_size": 1.9}, "PBEsol against r²SCAN": {"on_each_member's_sign": {"agree": 2, "disagree": 0}, "on_each_pair's_order": {"agree": 1, "disagree": 0}, "mean_difference": -0.04, "mean_absolute_difference_as_percent_of_the_mean_size": 4.3, "mean_absolute_difference_in_changes_between_members_as_percent_of_their_mean_size": 4.3}}}]}